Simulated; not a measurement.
{"formula": "BaRh2AsP", "space_group": "I4mm", "property": "relaxed structure and formation energy", "method": {"name": "r²SCAN", "program": "dft", "known_error": "On compounds other than oxides and halides in our tests, it missed measured formation enthalpies by 0.06 eV per atom and volumes by 1.6% on average. Its competing phases and elements may have used one too. Put on one zero, their energies agreed within 0.13 meV per atom in nine of ten, but about one magnetic run in fifty ended in another state."}, "notes": ["A learned potential took the relaxation's first steps, and DFT finished it. No distortion of lower symmetry was looked for, except any that an order of spins or orbitals brings, so the crystal may be unstable against one.", "The hull is built from a list of measured and predicted phases of these elements, in the same method. Most of those were relaxed by a learned potential and then loosely by DFT, which in a few left the potential's cell as it was.", "In our tests the cohesive energies of 22 transition metals missed by 0.4 eV per atom on average, and a compound carries its elements' errors in proportion.", "The states at the Fermi level are averaged over about 0.1 eV.", "Our list of phases has no other structure of this formula, so none was compared."], "structure": {"cell": {"a": 3.989, "c": 12.952}, "sites": [["Ba", "2a", 0, 0, 0], ["Rh", "4b", 0, 0.5, 0.2388], ["As", "2a", 0, 0, 0.3508], ["P", "2a", 0, 0, 0.6465]], "relaxed_in": "r²SCAN", "before_relaxation": {"source": "a calculated one from the Open Quantum Materials Database", "space_group": "I4mm", "cell": {"a": 4.041, "c": 12.878}, "sites": [["Ba", "2a", 0, 0, 0], ["Rh", "4b", 0, 0.5, 0.24], ["As", "2a", 0, 0, 0.3537], ["P", "2a", 0, 0, 0.6471]]}}, "values": {"formation_energy_eV_per_atom": -1.025, "energy_above_hull_meV_per_atom": 2, "cohesive_energy_eV_per_atom": 4.86, "band_gap_eV": 0.0, "states_at_fermi_level_per_eV_per_atom": 0.67, "unenhanced_sommerfeld_coefficient_mJ_per_K2_per_mol_of_atoms": 1.57, "density_g_per_cm3": 7.23, "volume_Å3_per_atom": 20.61, "magnetic_order": "none", "dimensions_of_bonding": 3, "is_polar": true, "nearest_neighbours_Å": {"Rh–P": 2.33, "Rh–As": 2.47, "Ba–P": 3.4}, "neighbours": {"Ba": "4 P at 3.40 Å and 4 As at 3.42 Å [BaP₄As₄ cube]", "Rh": "2 P at 2.33 Å, 2 As at 2.47 Å and 4 Rh at 2.82 Å [RhP₂As₂ tetrahedron, angles 108 to 118°]", "As": "4 Rh at 2.47 Å and 4 Ba at 3.42 Å", "P": "4 Rh at 2.33 Å and 4 Ba at 3.40 Å"}, "shortest_distances_of_other_pairs_Å": {"Ba–Rh": 3.68, "Ba–Ba": 3.99}, "lowest_mixture_of_other_formulas": [{"formula": "Rh2P", "space_group": "Fm-3m", "share_of_atoms": 0.6, "formation_energy_eV_per_atom": -0.844, "structure_is_from": "the Materials Project"}, {"formula": "BaAs", "space_group": "P-62m", "share_of_atoms": 0.4, "formation_energy_eV_per_atom": -1.3, "structure_is_by_analogy": true}], "energy_above_that_mixture_meV_per_atom": 2}, "notes_on_the_results": {"notes": ["Through its 4 As and 4 P, Ba shares faces with 4 Ba, edges with 4 Ba and 8 Rh, and corners with 16 Rh. Through its 2 As and 2 P, Rh shares edges with 4 Ba and 4 Rh, and corners with 8 Ba and 4 Rh (Rh–P/As–Rh 108 to 118°).", "The formation energy is relative to bcc Ba, fcc Rh, black As (not its usual form) and black P (measured enthalpies usually start from red P or else from white P, which lies higher).", "The relaxed crystal is itself among the listed phases, one from OQMD.", "No lower state came from starting with parallel or opposed spins."]}, "run_times": {"relaxation_and_ground_state": ["The learned potential PET-MAD, first guess at the structure, which DFT may not use (5 atoms): 11 s on 4 vCPUs (Intel Xeon).", "r²SCAN single point, 12 runs: from 10 s (5 atoms, 400 k-points, light settings) to 41 s (10 atoms, 200 k-points, spin-polarised, light settings) on 4 vCPUs, summing to 3.8 min.", "r²SCAN relaxation (5 atoms, 400 k-points, 5 steps): 18 s on 4 vCPUs (AMD EPYC).", "r²SCAN single point with band energies (5 atoms, 400 k-points, bands at 210 k-points): 26 s on 4 vCPUs (AMD EPYC).", "Together these used 19 vCPU-minutes."]}}